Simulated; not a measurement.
{"material": "amorphous Al₀.₇Ta₀.₃O₁.₅₄N₀.₁₇ on 4H-SiC", "family": "amorphous insulators on GaN and silicon carbide", "design": {"channel": "4H-SiC", "host": "Al", "guest": "Ta", "share": 0.3, "nitrogen": 0.1}, "what": "one cell of amorphous Al₀.₇Ta₀.₃O₁.₅₄N₀.₁₇", "formula": "Al30Ta13N7O67", "method": "Quenched from the melt with the learned potential PET-MAD, which also gave the vibrations, and relaxed with its cell in r²SCAN (our DFT code). The gap with vibrations is from one snapshot, so its difference from the gap at rest is noisy. A gap is at Γ. It passes over one filled level for every 20 anions, and up to as many empty ones that are spread over fewer than ten atoms. The number of empty levels that are passed over is 3 in r²SCAN, 3 in HSE06, and in dielectric-dependent PBE0 3 at rest and 1 in the snapshot. So those four gaps may not all end on the same level. With 1 empty level passed over in each, and the same filled ones, the gaps would be 4.01, 5.07, 6.30 and 6.49 eV. Our DFT code is version 0.2.0, and VASP is version 6.6.1, in our patched build r10. PET-MAD gives forces in two ways, as the gradient of its energy and by a quicker direct prediction, which needn't agree with it. This cell was quenched with the gradient, and the glasses in the method's own check against measurements with the direct forces. The optical permittivity is from r²SCAN in VASP.", "check_against_measurements": {"summary": "Barriers for holes were compared with 18 photoemission values from three groups, mostly of simple oxides on GaN. A change of insulator within one group's values was 0.63 eV off, against 1.03 eV for predicting no change, but among the metal oxides alone it was hardly better than predicting no change. Barriers for electrons failed the same check (1.6 eV off, no better than no change), and oxynitrides, the interface's own dipole and the other properties are unchecked.", "properties": {"barrier for holes": {"bar": "missed, with an error in a change of 0.63 eV, where 0.5 was allowed and predicting no change gives 1.03", "least_change_taken_as_resolved": "0.65 eV"}}, "failed": {"barrier for electrons": "an error in a change of 1.63 eV, against a bar of 0.50 and 1.60 for predicting no change"}}, "known_limit": "Against 12 measured cases on GaN and SiC, ten of this method's conduction edges were within about 0.8 eV, as often high as low. MgO's was about 3 eV too low, and that of an oxide of Al and Ti 1.5 eV too high. So a change in the barrier for electrons between insulators was no better than predicting none.", "caveats": ["By our own rule, a cell is partly crystallised if its cations' strongest Bragg peak is over half a perfect crystal's. Glassy ones have 0.15 to 0.4 of it, and some lie between.", "The hybrid's gaps of these glasses can miss those of real films by about 2 eV either way. Silica's is 9.9 eV against a measured 8.9 (Afanas'ev and Stesmans, 2000), and MgO's barriers on GaN are 2.3 eV for holes and 0.1 for electrons, against a measured 1.2 and 2.8 (Supardan and colleagues, 2019)."], "quench_ps": 13.8, "partly_crystallised": false, "density_g_cm3": 4.771, "optical_permittivity_zz": 3.305, "gap_ev": {"r2scan": 4.267, "hse06": 5.33, "dielectric_dependent_pbe0": 6.57, "dielectric_dependent_pbe0_with_vibrations": 6.49}, "cations": {"Al": {"anions_around": 4.3, "median_bond_angstrom": 1.798}, "Ta": {"anions_around": 5.462, "median_bond_angstrom": 1.961}}, "largest_force_left_ev_angstrom": 0.045, "structure_from_learned_potential": {"lattice_angstrom": [[11.472, 0.0, 0.0], [0.0, 11.472, 0.0], [0.0, 0.0, 11.472]], "sites_fractional": [["O", 0.9529, 0.1541, 0.04], ["O", 0.6939, 0.864, 0.5837], ["N", 0.5671, 0.4571, 0.0979], ["O", 0.9891, 0.2861, 0.2149], ["N", 0.5959, 0.1306, 0.4901], ["O", 0.3758, 0.339, 0.6102], ["O", 0.1576, 0.6995, 0.9546], ["Ta", 0.1212, 0.1093, 0.7028], ["O", 0.9754, 0.4902, 0.0757], ["O", 0.9031, 0.7251, 0.8734], ["O", 0.5102, 0.1677, 0.6887], ["N", 0.5733, 0.679, 0.4532], ["O", 0.2641, 0.4969, 0.8065], ["O", 0.2218, 0.4262, 0.4133], ["Al", 0.2998, 0.3597, 0.745], ["O", 0.0749, 0.8099, 0.7344], ["Al", 0.2536, 0.3132, 0.515], ["Al", 0.3298, 0.5364, 0.3879], ["O", 0.5171, 0.7003, 0.6978], ["O", 0.2978, 0.6738, 0.3064], ["O", 0.8721, 0.9934, 0.1817], ["Ta", 0.644, 0.049, 0.6239], ["Ta", 0.5159, 0.3721, 0.2292], ["Al", 0.2579, 0.3996, 0.098], ["Ta", 0.7549, 0.7498, 0.9522], ["O", 0.6077, 0.2432, 0.2616], ["Al", 0.1524, 0.0709, 0.4477], ["O", 0.746, 0.8299, 0.0884], ["O", 0.8852, 0.7432, 0.6205], ["Al", 0.75, 0.9126, 0.2183], ["Al", 0.1303, 0.7871, 0.089], ["Al", 0.5866, 0.5542, 0.7662], ["O", 0.8141, 0.0578, 0.5967], ["O", 0.485, 0.5777, 0.8837], ["Ta", 0.9714, 0.1172, 0.2192], ["O", 0.2569, 0.8636, 0.1379], ["Al", 0.488, 0.9914, 0.2476], ["O", 0.9623, 0.5336, 0.7351], ["N", 0.4836, 0.47, 0.3691], ["O", 0.329, 0.5194, 0.0359], ["Ta", 0.0214, 0.8348, 0.582], ["O", 0.7143, 0.5994, 0.9872], ["Al", 0.3177, 0.2154, 0.2947], ["N", 0.9828, 0.2041, 0.7018], ["O", 0.7914, 0.6121, 0.4641], ["Al", 0.4588, 0.6936, 0.5595], ["O", 0.1635, 0.461, 0.2015], ["O", 0.8278, 0.1255, 0.364], ["O", 0.7085, 0.1562, 0.7534], ["Ta", 0.3078, 0.6253, 0.8918], ["Al", 0.1024, 0.3683, 0.3114], ["Al", 0.4707, 0.2267, 0.5499], ["Al", 0.7745, 0.7731, 0.4767], ["O", 0.7135, 0.8068, 0.3249], ["O", 0.9891, 0.4871, 0.3322], ["O", 0.3834, 0.8324, 0.5504], ["O", 0.8884, 0.0065, 0.8427], ["Al", 0.635, 0.7976, 0.7113], ["O", 0.1614, 0.38, 0.6412], ["O", 0.8965, 0.8754, 0.4556], ["Al", 0.0484, 0.7808, 0.8784], ["Al", 0.4071, 0.7998, 0.1402], ["O", 0.0407, 0.8828, 0.9959], ["O", 0.3081, 0.0967, 0.0176], ["O", 0.2326, 0.225, 0.7888], ["O", 0.3584, 0.0742, 0.2476], ["Al", 0.8577, 0.1111, 0.7394], ["Al", 0.9048, 0.0324, 0.4698], ["O", 0.7969, 0.3459, 0.0273], ["O", 0.3322, 0.626, 0.5132], ["O", 0.6459, 0.4054, 0.8482], ["O", 0.4493, 0.8522, 0.304], ["O", 0.5463, 0.1475, 0.9494], ["Ta", 0.9594, 0.3363, 0.0255], ["O", 0.5215, 0.69, 0.1745], ["Al", 0.4801, 0.5861, 0.0514], ["O", 0.1971, 0.1712, 0.5594], ["Ta", 0.2781, 0.7909, 0.4231], ["O", 0.2558, 0.9881, 0.6965], ["O", 0.0583, 0.7033, 0.1866], ["Ta", 0.3723, 0.8875, 0.7284], ["O", 0.1634, 0.3044, 0.0188], ["O", 0.4747, 0.9427, 0.1013], ["O", 0.9288, 0.3975, 0.5484], ["Ta", 0.006, 0.3802, 0.6911], ["O", 0.1308, 0.7549, 0.489], ["Al", 0.8709, 0.4802, 0.4314], ["O", 0.9826, 0.3531, 0.867], ["O", 0.4075, 0.939, 0.8751], ["Al", 0.0395, 0.5565, 0.1974], ["O", 0.6612, 0.8391, 0.8579], ["Al", 0.986, 0.0269, 0.9551], ["O", 0.1713, 0.2233, 0.3449], ["O", 0.6371, 0.0158, 0.2632], ["N", 0.3635, 0.3186, 0.1867], ["O", 0.3765, 0.2278, 0.4324], ["O", 0.4269, 0.3261, 0.8351], ["O", 0.3055, 0.7433, 0.7735], ["Al", 0.2082, 0.1841, 0.936], ["Al", 0.8684, 0.6468, 0.7356], ["Al", 0.5698, 0.745, 0.3113], ["Al", 0.6881, 0.4464, 0.9971], ["O", 0.3921, 0.7209, 0.0112], ["Al", 0.2568, 0.018, 0.1426], ["O", 0.0233, 0.0603, 0.37], ["N", 0.0476, 0.0015, 0.5795], ["Ta", 0.5661, 0.252, 0.828], ["O", 0.534, 0.938, 0.6916], ["O", 0.5867, 0.4851, 0.6228], ["O", 0.7169, 0.6478, 0.756], ["Ta", 0.6218, 0.5165, 0.4657], ["Al", 0.4474, 0.0353, 0.9813], ["O", 0.2334, 0.9474, 0.3998], ["O", 0.1148, 0.0595, 0.1635], ["Al", 0.6781, 0.1433, 0.3501], ["O", 0.7339, 0.4145, 0.3976], ["O", 0.1115, 0.0763, 0.8781]]}, "structure_after_r2scan": {"lattice_angstrom": [[11.661, 0.196, 0.086], [0.196, 11.216, 0.04], [0.086, 0.04, 11.532]], "sites_fractional": [["O", 0.9573, 0.1522, 0.0481], ["O", 0.6959, 0.8653, 0.5799], ["N", 0.5725, 0.4547, 0.0916], ["O", 0.9912, 0.285, 0.2181], ["N", 0.5972, 0.1406, 0.489], ["O", 0.3704, 0.3441, 0.612], ["O", 0.1577, 0.6979, 0.9609], ["Ta", 0.1148, 0.1054, 0.6978], ["O", 0.9763, 0.497, 0.0782], ["O", 0.8961, 0.7289, 0.8736], ["O", 0.5122, 0.1752, 0.6873], ["N", 0.5698, 0.6747, 0.4504], ["O", 0.2598, 0.4991, 0.8122], ["O", 0.2242, 0.4232, 0.412], ["Al", 0.2967, 0.3602, 0.7494], ["O", 0.0707, 0.7859, 0.7368], ["Al", 0.2487, 0.3178, 0.5252], ["Al", 0.3357, 0.5305, 0.3901], ["O", 0.5119, 0.7085, 0.6954], ["O", 0.3041, 0.669, 0.3066], ["O", 0.8768, 0.9848, 0.1878], ["Ta", 0.6435, 0.0541, 0.6218], ["Ta", 0.5229, 0.3734, 0.2256], ["Al", 0.2622, 0.3983, 0.0987], ["Ta", 0.7479, 0.7597, 0.9488], ["O", 0.6149, 0.2404, 0.2532], ["Al", 0.164, 0.09, 0.4237], ["O", 0.74, 0.8369, 0.0865], ["O", 0.8846, 0.7356, 0.6171], ["Al", 0.7534, 0.9094, 0.2201], ["Al", 0.1318, 0.793, 0.0918], ["Al", 0.5853, 0.5555, 0.7652], ["O", 0.811, 0.0606, 0.5973], ["O", 0.4826, 0.5778, 0.8797], ["Ta", 0.9691, 0.1123, 0.2254], ["O", 0.2592, 0.8624, 0.1405], ["Al", 0.4919, 0.9906, 0.241], ["O", 0.9354, 0.5206, 0.7499], ["N", 0.4902, 0.4601, 0.374], ["O", 0.3341, 0.5174, 0.0367], ["Ta", 0.0218, 0.825, 0.5864], ["O", 0.7085, 0.6057, 0.9809], ["Al", 0.329, 0.221, 0.298], ["N", 0.9745, 0.206, 0.7035], ["O", 0.7878, 0.6092, 0.464], ["Al", 0.4571, 0.6908, 0.5581], ["O", 0.1633, 0.4612, 0.1992], ["O", 0.8253, 0.1182, 0.3638], ["O", 0.7043, 0.1564, 0.7545], ["Ta", 0.3076, 0.6264, 0.8953], ["Al", 0.1042, 0.3682, 0.3085], ["Al", 0.4693, 0.2336, 0.5493], ["Al", 0.7825, 0.7726, 0.4769], ["O", 0.7176, 0.7999, 0.3251], ["O", 0.9904, 0.4892, 0.3317], ["O", 0.3806, 0.8335, 0.5453], ["O", 0.8835, 0.0092, 0.8484], ["Al", 0.6304, 0.8018, 0.7064], ["O", 0.159, 0.386, 0.6467], ["O", 0.9024, 0.8729, 0.4555], ["Al", 0.0432, 0.7728, 0.8834], ["Al", 0.4084, 0.7974, 0.1423], ["O", 0.0386, 0.8828, 0.9955], ["O", 0.3016, 0.0913, 0.0175], ["O", 0.2338, 0.2219, 0.7874], ["O", 0.3634, 0.0776, 0.2436], ["Al", 0.8532, 0.1106, 0.7394], ["Al", 0.9055, 0.0318, 0.4753], ["O", 0.8074, 0.3514, 0.0185], ["O", 0.3353, 0.6215, 0.5142], ["O", 0.6451, 0.4062, 0.8461], ["O", 0.4514, 0.8519, 0.3015], ["O", 0.5406, 0.1454, 0.9489], ["Ta", 0.967, 0.3393, 0.029], ["O", 0.5241, 0.6858, 0.1742], ["Al", 0.482, 0.5856, 0.047], ["O", 0.1791, 0.1761, 0.552], ["Ta", 0.2805, 0.7914, 0.4202], ["O", 0.2548, 0.9892, 0.69], ["O", 0.0594, 0.7109, 0.1906], ["Ta", 0.3736, 0.8871, 0.7243], ["O", 0.1703, 0.3008, 0.0252], ["O", 0.4767, 0.9394, 0.0976], ["O", 0.9378, 0.4012, 0.5473], ["Ta", 0.0039, 0.3784, 0.6938], ["O", 0.137, 0.757, 0.4877], ["Al", 0.8727, 0.4771, 0.4301], ["O", 0.0055, 0.3476, 0.8741], ["O", 0.4077, 0.942, 0.8679], ["Al", 0.0402, 0.5615, 0.1979], ["O", 0.6568, 0.8501, 0.8511], ["Al", 0.9838, 0.029, 0.9535], ["O", 0.1801, 0.2205, 0.3281], ["O", 0.637, 0.0124, 0.2642], ["N", 0.3728, 0.3258, 0.1906], ["O", 0.3683, 0.2184, 0.4417], ["O", 0.4244, 0.3301, 0.8348], ["O", 0.3042, 0.7462, 0.7757], ["Al", 0.2043, 0.1812, 0.9319], ["Al", 0.8597, 0.6491, 0.7384], ["Al", 0.5739, 0.7428, 0.3091], ["Al", 0.6926, 0.4483, 0.9905], ["O", 0.3935, 0.7222, 0.0119], ["Al", 0.2562, 0.0202, 0.1488], ["O", 0.0228, 0.076, 0.3856], ["N", 0.0339, 0.9931, 0.6006], ["Ta", 0.5633, 0.2534, 0.8293], ["O", 0.5311, 0.9423, 0.6818], ["O", 0.5853, 0.4848, 0.6236], ["O", 0.7098, 0.653, 0.7516], ["Ta", 0.6254, 0.5119, 0.4667], ["Al", 0.4428, 0.0329, 0.9789], ["O", 0.2341, 0.9524, 0.3929], ["O", 0.113, 0.0476, 0.1788], ["Al", 0.6784, 0.1407, 0.3493], ["O", 0.7411, 0.4076, 0.3983], ["O", 0.1071, 0.0764, 0.8744]]}, "run_times": ["r²SCAN and HSE06 on the channel's crystal in our DFT code (8 atoms): 8 s on 16 vCPUs (Intel Xeon).", "melt and quench of the insulator on the channel with PET-MAD, 10 runs (288 atoms): 1,236 to 1,869 s each on 16 vCPUs (AMD EPYC).", "r²SCAN relaxation of the stack in our DFT code, 10 runs (384 atoms): 249 to 500 s each on 16 vCPUs (AMD EPYC, Intel Xeon).", "melt, quench and vibrations of the glass with PET-MAD, on its energy's gradient, 6 runs (117 atoms): 4,032 to 4,172 s each on 4 vCPUs (AMD EPYC).", "r²SCAN relaxation of the glass in our DFT code, 6 runs (117 atoms): 102 to 242 s each on 16 vCPUs (AMD EPYC, Intel Xeon).", "levels of the glass in our DFT code, once with HSE06 and twice with dielectric-dependent PBE0, 6 runs (117 atoms): 168 to 383 s each on 16 vCPUs (AMD EPYC, Intel Xeon)."]}